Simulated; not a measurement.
{"formula": "Ni7PtSi8", "space_group": "P-1", "property": "surface energy and work function", "of": {"face": "(0 1 0)", "termination": "Ni, with Si at 0.24 Å, Ni at 0.37 Å and Si at 0.53 Å beneath it as cut"}, "method": {"name": "r²SCAN on a slab", "program": "dft", "known_error": "In our r²SCAN tests, work functions were 0.2 eV too low on average and up to 0.7 (37 faces of 16 crystals), and five elements' mean surface energies within 21% of measurement; compounds' are untested."}, "notes": ["The slab has no spin, so any moment that Ni would take up at the face is left out.", "The surface stress is rough: in our test on one face of a metal, it went from 0.8 to 1.9 N/m with the mesh and the thickness.", "The slab is bare and stoichiometric. A learned potential (PET-OMat) chose its cut and starting positions, from which r²SCAN relaxed it. A reconstruction may have been missed, and no other thickness was tried.", "The values leave out spin–orbit coupling."], "values": {"surface_energy_J_per_m2": 1.84, "work_function_eV": 4.83, "tensile_surface_stress_averaged_over_directions_N_per_m": 1.7, "outer_atoms_move_out_from_slab_middle_A": {"Ni": -0.14}}, "structure": {"cell": {"a": 7.656, "b": 7.673, "c": 8.5, "alpha": 114.29, "beta": 114.22, "gamma": 95.03}, "sites": [["Ni", "2i", 0.0292, 0.3394, 0.3762], ["Ni", "2i", 0.1637, 0.9691, 0.6253], ["Ni", "2i", 0.2244, 0.914, 0.1265], ["Ni", "2i", 0.279, 0.5909, 0.8706], ["Ni", "2i", 0.3424, 0.53, 0.3794], ["Ni", "2i", 0.4132, 0.2199, 0.1277], ["Ni", "2i", 0.4682, 0.1573, 0.6195], ["Pt", "2i", 0.0911, 0.2807, 0.8744], ["Si", "2i", 0.066, 0.6376, 0.386], ["Si", "2i", 0.1123, 0.1903, 0.1305], ["Si", "2i", 0.1407, 0.067, 0.3815], ["Si", "2i", 0.2114, 0.6211, 0.1369], ["Si", "2i", 0.3071, 0.8889, 0.8759], ["Si", "2i", 0.3626, 0.4452, 0.6254], ["Si", "2i", 0.4018, 0.3054, 0.8744], ["Si", "2i", 0.4431, 0.8617, 0.6256]], "relaxed_in": "r²SCAN", "starting_structure": "an ordered model of a disordered alloy, made by putting other elements into a structure from the Materials Project or the Crystallography Open Database and relaxing it with the learned potential PET-OMat", "slab": {"atoms": 64, "thickness_A": 13.3, "surface_cell": {"a": 7.66, "b": 8.5, "gamma": 65.8}}}, "ground_state": {"method": "r²SCAN", "program": "dft", "energy_above_hull_meV_per_atom": 6, "magnetic_order": "none"}, "notes_on_the_results": {"notes": ["The cut breaks 23.6 Ni–Si (2.28 to 2.45 Å), 10.1 Ni–Ni (2.64 to 2.78 Å), 3.4 Ni–Pt (2.75 Å), 3.4 Pt–Si (2.49 Å) and 3.4 Si–Si (2.66 to 2.67 Å) bonds per nm², for the two new faces together."]}, "run_times": {"this_property": ["The learned potential PET-OMat, first guess at the structure, which DFT may not use (32 atoms): 10 s on 4 vCPUs (Intel Xeon).", "The learned potential PET-OMat, screening and relaxations of candidate slabs, 3 runs (at most 112 atoms): from 49 s (1 face) to 3.6 min (14 faces) on 16 vCPUs, summing to 5.3 min.", "r²SCAN relaxation in a fixed cell, 4 runs (cell with vacuum): from 75 s (64 atoms, 25 k-points, 5 steps) to 2.9 min (96 atoms, 20 k-points, 5 steps) on 16 vCPUs (AMD EPYC), summing to 6.8 min.", "r²SCAN relaxation in a fixed cell (96 atoms, 20 k-points, cell with vacuum, 5 steps): 7 s on one H100 GPU.", "r²SCAN single point, 5 runs: from 70 s (32 atoms, 560 k-points) to 4.0 min (96 atoms, 42 k-points, cell with vacuum) on 16 vCPUs, summing to 11 min.", "r²SCAN single point, 3 runs: from 7 s (32 atoms, 640 k-points) to 8 s (96 atoms, 42 k-points, cell with vacuum) on one H100 GPU, summing to 22 s.", "Together these used 6.1 vCPU-hours and 29 s of an H100.", "These runs were for 5 cuts of its faces together."]}}